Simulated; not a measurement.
{"formula": "MnZnAl2", "space_group": "I-4m2", "property": "relaxed structure and formation energy", "method": {"name": "r²SCAN", "program": "dft", "known_error": "On magnetic metals in our tests, it missed measured formation enthalpies by 0.08 eV per atom and volumes by 2% on average. Its competing phases and elements may have used any of our builds. Put on one zero, their energies agreed within 0.13 meV per atom in nine of ten, but about one magnetic run in fifty ended in another state."}, "notes": ["A learned potential took the relaxation's first steps, and DFT finished it. No distortion of lower symmetry was looked for, except any that an order of spins or orbitals brings, so the crystal may be unstable against one.", "The hull is built from a list of measured and predicted phases of these elements, in the same method. Most of those were relaxed by a learned potential and then loosely by DFT, which in a few left the potential's cell as it was.", "In our tests the cohesive energies of 22 transition metals missed by 0.4 eV per atom on average, and a compound carries its elements' errors in proportion.", "The states at the Fermi level are averaged over about 0.1 eV.", "A label such as Al1 counts that element's sites, in the structure's order.", "The formation energy is relative to antiferromagnetic δ-Mn (lower in r²SCAN than its usual form), hcp Zn and fcc Al.", "Our list of phases has no other structure of this formula, so none was compared.", "r²SCAN can give a metal moments that are too large, or that the real one lacks, and can choose the wrong order."], "values": {"formation_energy_eV_per_atom": -0.216, "energy_above_hull_meV_per_atom": 0, "cohesive_energy_eV_per_atom": 3.19, "band_gap_eV": 0.0, "states_at_fermi_level_per_eV_per_atom": 0.27, "unenhanced_sommerfeld_coefficient_mJ_per_K2_per_mol_of_atoms": 0.64, "density_g_per_cm3": 5.16, "volume_Å3_per_atom": 14.01, "magnetic_order": "antiferromagnetic", "kind_of_order_is_decided_in_this_method": true, "net_moment_μB_per_formula_unit": 0.0, "dimensions_of_bonding": 3, "is_polar": false, "nearest_neighbours_Å": {"Mn–Al": 2.65, "Zn–Al": 2.65}, "neighbours": {"Mn": "8 Al (4 at 2.65 and 4 at 2.74 Å) and 4 Zn at 2.74 Å [cuboctahedron]", "Zn": "8 Al (4 at 2.65 and 4 at 2.74 Å) and 4 Mn at 2.74 Å [cuboctahedron]", "Al1": "4 Mn at 2.65 Å, 4 Zn at 2.74 Å and 4 Al at 2.74 Å [cuboctahedron]", "Al2": "4 Zn at 2.65 Å, 4 Mn at 2.74 Å and 4 Al at 2.74 Å [cuboctahedron]"}, "shortest_distances_of_other_pairs_Å": {"Mn–Mn": 3.74, "Zn–Zn": 3.74}, "lowest_mixture_of_other_formulas": [{"formula": "Mn3Al5", "space_group": "I4/mmm", "share_of_atoms": 0.533, "formation_energy_eV_per_atom": -0.283, "structure_is_from": "Alexandria"}, {"formula": "Zn", "share_of_atoms": 0.25}, {"formula": "Mn3Al10", "space_group": "P6_3/mmc", "share_of_atoms": 0.217, "formation_energy_eV_per_atom": -0.214, "structure_is_from": "the Materials Project"}], "energy_above_that_mixture_meV_per_atom": -19}, "structure": {"cell": {"a": 3.744, "c": 7.997}, "sites": [["Mn", "2a", 0, 0, 0], ["Zn", "2c", 0, 0.5, 0.25], ["Al", "2b", 0, 0, 0.5], ["Al", "2d", 0, 0.5, 0.75]], "relaxed_in": "r²SCAN", "before_relaxation": {"source": "a calculated one from the Alexandria database", "space_group": "I-4m2", "cell": {"a": 3.678, "c": 8.109}, "sites": [["Mn", "2a", 0, 0, 0], ["Zn", "2c", 0, 0.5, 0.25], ["Al", "2b", 0, 0, 0.5], ["Al", "2d", 0, 0.5, 0.75]]}}, "run_times": {"relaxation_and_ground_state": ["The learned potential PET-OMat, first guess at the structure, which DFT may not use (4 atoms): 7 s on 4 vCPUs (Intel Xeon).", "r²SCAN single point, 7 runs: from 6 s (4 atoms, 864 k-points, light settings) to 11 s (8 atoms, 768 k-points, spin-polarised) on 4 vCPUs (AMD EPYC), summing to 61 s.", "r²SCAN single point, 3 runs (spin-polarised, light settings): from 7 s (8 atoms, 512 k-points) to 15 s (16 atoms, 256 k-points) on 16 vCPUs (AMD EPYC), summing to 32 s.", "r²SCAN relaxation (4 atoms, 800 k-points, spin-polarised, 5 steps): 20 s on 4 vCPUs (AMD EPYC).", "r²SCAN relaxation, 4 runs (spin-polarised): from 9 s (8 atoms, 384 k-points, 5 steps) to 20 s (8 atoms, 400 k-points, 6 steps) on 16 vCPUs (AMD EPYC), summing to 56 s.", "r²SCAN single point with band energies (8 atoms, 768 k-points, bands at 205 k-points, spin-polarised): 17 s on 16 vCPUs (AMD EPYC).", "Together these used 34 vCPU-minutes."]}}